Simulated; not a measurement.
{"material": "Zn(0001) on B-ended AlB₂(0001) (aluminium diboride structure)", "family": "metal films on borides", "design": {"metal": "Zn(0001)", "substrate": "AlB2(0001):B"}, "interface": "Zn(0001) on B-ended AlB₂(0001) (aluminium diboride structure)", "metal_structure": "hcp", "model": "A clean film on a clean face, at 0 K. It is strained to a common cell with at least six of its atoms to a layer, and never to a smaller one or a multiple of that, even where the two lattices match, so it usually meets the face at many different sites. The work of adhesion is the work to part them, or twice the metal's surface energy if that is less. The contact angle follows from it by the Young–Dupré equation.", "method": "r²SCAN+rVV10 with PAW at 450 eV, in the DFT code. The learned potential PET-MAD searched for the face's reconstruction and the film's placing, and DFT relaxed the lowest that it found, with the ceramic's lower half held and the film's outer layers rigid. There is no dipole correction. Each material's crystal and surface energy, and an insulator's band edges, were calculated once beforehand, and aren't among this design's timed runs.", "check_against_measurements": {"summary": "The work of adhesion was compared with published wetting, mostly read at second hand (Samsonov 1973, Passerone 2006 and 2007, and others). Nearly all is of liquid drops, whose works were divided by 0.78, the median ratio of the liquids' measured tensions to the calculated surface energies. On 18 pairs, changes were 1.21 J/m² off, against 1.36 for predicting none. All 18 were calculated to wet fully, though 13 were measured at over 90°, perhaps on oxidised faces. Each value is then twice the metal's surface energy, whatever the substrate. With one disputed pair, Cu on TiB₂, the method is no better than predicting no change. The height is unchecked. Those pairs are all on TiB₂, ZrB₂ and HfB₂, so the other borides are unchecked, as are films of Sb, Bi and compounds.", "properties": {"work of adhesion": {"bar": "missed, with an error in a change of 1.21 J/m² where at most 0.45 was allowed, and 55% of signs right where 80% were needed", "least_change_taken_as_resolved": "1.3 J/m²"}}}, "warnings": ["This face's ending names its highest atoms, or an ionic crystal's highest cation, which needn't make up its whole outer plane."], "work_of_adhesion_J_per_m2": 1.15, "work_to_part_J_per_m2": 1.3, "work_to_part_before_sides_relax_J_per_m2": 1.39, "work_to_part_by_PET_MAD_J_per_m2": 1.24, "given_back_as_sides_relax_J_per_m2": {"film": 0.03, "ceramic": 0.06}, "contact_angle_degrees": 0, "metal_surface_energy_J_per_m2": 0.58, "ceramic_surface_energy_mean_of_both_faces_J_per_m2": 1.58, "first_layer_above_highest_ceramic_atom_angstrom": 2.1, "first_layer_to_nearest_ceramic_atom": {"Zn–B": {"least_angstrom": 2.21, "mean_angstrom": 2.31, "film_atoms": 9, "film_atoms_near_the_least": 9, "near_means_within_angstrom": 0.35}, "Zn–Al": {"least_angstrom": 3.57, "mean_angstrom": 3.8, "film_atoms": 9, "film_atoms_near_the_least": 8, "near_means_within_angstrom": 0.35}}, "in_the_top_angstrom_of_a_cell_of_the_bare_face": "2 B", "area_angstrom2": 54.3, "film_principal_strains": [0.0086, 0.0086], "angle_as_laid_between_film_shortest_in_plane_bond_and_face_shortest_repeat_degrees": 19.1, "k_mesh": [4, 4, 1], "crystals": ["AlB₂ is indexed in P6/mmm, with a = 2.994 Å, c = 3.259 Å, as DFT relaxed it. It started from the Materials Project's entry mp-944, which PET-MAD relaxed first."], "structure_relaxed_by_PET_MAD": {"cell_angstrom": [[-7.484, 2.592, 0.0], [-5.987, -5.185, 0.0], [0.0, 0.0, 28.481]], "elements": ["B", "B", "B", "B", "B", "B", "B", "B", "B", "B", "B", "B", "B", "B", "Al", "Al", "Al", "Al", "Al", "Al", "Al", "B", "B", "B", "B", "B", "B", "B", "B", "B", "B", "B", "B", "B", "B", "Al", "Al", "Al", "Al", "Al", "Al", "Al", "B", "B", "B", "B", "B", "B", "B", "B", "B", "B", "B", "B", "B", "B", "Al", "Al", "Al", "Al", "Al", "Al", "Al", "Zn", "Zn", "Zn", "Zn", "Zn", "Zn", "Zn", "Zn", "Zn", "Zn", "Zn", "Zn", "Zn", "Zn", "Zn", "Zn", "Zn", "Zn", "Zn", "Zn", "Zn", "Zn", "Zn", "Zn", "Zn", "Zn", "Zn", "Zn", "Zn", "Zn", "Zn", "Zn", "Zn", "Zn", "Zn", "Zn"], "positions_angstrom": [[-8.978, -3.466, 13.696], [-7.485, -0.867, 13.727], [-5.99, -3.467, 13.69], [-4.5, -0.873, 13.739], [-10.486, -0.872, 13.741], [-1.507, -0.867, 13.662], [-5.992, 1.708, 13.708], [-4.487, 0.847, 13.678], [-8.98, -1.734, 13.729], [-7.483, -4.329, 13.744], [-5.994, -1.734, 13.67], [-11.984, -1.746, 13.738], [-3.004, -1.735, 13.706], [-7.49, 0.862, 13.707], [-10.478, -2.599, 12.192], [-8.996, -0.001, 12.191], [-7.486, -2.59, 12.19], [-5.992, -0.004, 12.188], [-4.5, -2.606, 12.194], [-2.996, -0.003, 12.188], [-13.474, -2.601, 12.19], [-8.981, -3.462, 10.523], [-7.481, -0.871, 10.524], [-5.986, -3.46, 10.523], [-4.487, -0.869, 10.523], [-10.473, -0.868, 10.526], [-1.492, -0.87, 10.521], [-5.985, 1.727, 10.524], [-4.49, 0.861, 10.521], [-8.978, -1.735, 10.525], [-7.481, -4.326, 10.522], [-5.982, -1.734, 10.52], [-11.97, -1.73, 10.528], [-2.988, -1.733, 10.523], [-7.481, 0.857, 10.522], [-10.477, -2.592, 8.888], [-8.981, -0.0, 8.888], [-7.484, -2.592, 8.888], [-5.987, 0.0, 8.888], [-4.49, -2.592, 8.888], [-2.994, 0.0, 8.888], [0.0, 0.0, 8.888], [-8.979, -3.456, 7.261], [-7.482, -0.864, 7.261], [-5.985, -3.456, 7.261], [-4.488, -0.864, 7.261], [-10.476, -0.864, 7.261], [-1.495, -0.864, 7.261], [-5.985, 1.728, 7.261], [-4.488, 0.865, 7.26], [-8.979, -1.728, 7.26], [-7.482, -4.32, 7.26], [-5.985, -1.728, 7.26], [-11.972, -1.728, 7.26], [-2.992, -1.728, 7.26], [-7.482, 0.865, 7.26], [-10.467, -2.598, 5.5], [-8.97, -0.005, 5.5], [-7.474, -2.598, 5.5], [-5.977, -0.005, 5.5], [-4.48, -2.598, 5.5], [-2.983, -0.005, 5.5], [-7.474, 2.587, 5.5], [-17.094, -4.839, 15.842], [-15.134, -3.181, 15.848], [-19.164, -6.565, 15.857], [-14.596, -5.826, 15.792], [-12.681, -4.018, 15.848], [-16.716, -7.429, 15.752], [-19.629, -4.05, 15.877], [-17.711, -2.284, 15.851], [-21.7, -5.816, 15.827], [-17.653, -6.323, 18.227], [-15.646, -4.618, 18.196], [-13.658, -2.864, 18.137], [-15.173, -7.201, 18.228], [-13.162, -5.466, 18.251], [-11.171, -3.727, 18.25], [-20.171, -5.463, 18.222], [-18.156, -3.743, 18.273], [-16.172, -2.026, 18.169], [-17.152, -4.891, 20.611], [-15.157, -3.162, 20.611], [-19.148, -6.619, 20.611], [-14.658, -5.755, 20.611], [-12.662, -4.027, 20.611], [-16.654, -7.483, 20.611], [-19.647, -4.027, 20.611], [-17.651, -2.298, 20.611], [-21.643, -5.755, 20.611], [-17.651, -6.331, 22.981], [-15.656, -4.603, 22.981], [-13.66, -2.874, 22.981], [-15.157, -7.195, 22.981], [-13.161, -5.467, 22.981], [-11.165, -3.739, 22.981], [-20.146, -5.467, 22.981], [-18.15, -3.739, 22.981], [-16.154, -2.01, 22.981]]}, "structure_relaxed_by_DFT": {"cell_angstrom": [[-7.484, 2.592, 0.0], [-5.987, -5.185, 0.0], [0.0, 0.0, 28.481]], "elements": ["B", "B", "B", "B", "B", "B", "B", "B", "B", "B", "B", "B", "B", "B", "Al", "Al", "Al", "Al", "Al", "Al", "Al", "B", "B", "B", "B", "B", "B", "B", "B", "B", "B", "B", "B", "B", "B", "Al", "Al", "Al", "Al", "Al", "Al", "Al", "B", "B", "B", "B", "B", "B", "B", "B", "B", "B", "B", "B", "B", "B", "Al", "Al", "Al", "Al", "Al", "Al", "Al", "Zn", "Zn", "Zn", "Zn", "Zn", "Zn", "Zn", "Zn", "Zn", "Zn", "Zn", "Zn", "Zn", "Zn", "Zn", "Zn", "Zn", "Zn", "Zn", "Zn", "Zn", "Zn", "Zn", "Zn", "Zn", "Zn", "Zn", "Zn", "Zn", "Zn", "Zn", "Zn", "Zn", "Zn", "Zn", "Zn"], "positions_angstrom": [[-8.976, -3.474, 13.686], [-7.478, -0.878, 13.722], [-5.986, -3.473, 13.665], [-4.492, -0.872, 13.728], [-10.482, -0.871, 13.731], [-1.501, -0.869, 13.636], [-5.996, 1.709, 13.699], [-4.483, 0.842, 13.665], [-8.979, -1.74, 13.735], [-7.484, -4.338, 13.721], [-5.991, -1.737, 13.647], [-11.987, -1.741, 13.72], [-2.998, -1.736, 13.692], [-7.482, 0.858, 13.695], [-10.47, -2.607, 12.225], [-8.995, -0.007, 12.224], [-7.48, -2.593, 12.218], [-5.987, -0.009, 12.216], [-4.498, -2.614, 12.22], [-2.992, -0.008, 12.209], [-13.471, -2.612, 12.212], [-8.984, -3.461, 10.521], [-7.484, -0.868, 10.521], [-5.988, -3.458, 10.52], [-4.49, -0.868, 10.516], [-10.477, -0.868, 10.522], [-1.496, -0.87, 10.517], [-5.987, 1.727, 10.52], [-4.493, 0.862, 10.519], [-8.983, -1.734, 10.526], [-7.486, -4.326, 10.516], [-5.988, -1.732, 10.516], [-11.975, -1.731, 10.52], [-2.993, -1.733, 10.523], [-7.485, 0.859, 10.518], [-10.477, -2.592, 8.888], [-8.981, 0.0, 8.888], [-7.484, -2.592, 8.888], [-5.987, 0.0, 8.888], [-4.49, -2.592, 8.888], [-2.994, 0.0, 8.888], [0.0, 0.0, 8.888], [-8.979, -3.456, 7.261], [-7.482, -0.864, 7.261], [-5.985, -3.456, 7.261], [-4.488, -0.864, 7.261], [-10.476, -0.864, 7.261], [-1.495, -0.864, 7.261], [-5.985, 1.728, 7.261], [-4.488, 0.865, 7.26], [-8.979, -1.728, 7.26], [-7.482, -4.32, 7.26], [-5.985, -1.728, 7.26], [-11.972, -1.728, 7.26], [-2.992, -1.728, 7.26], [-7.482, 0.865, 7.26], [-10.467, -2.598, 5.5], [-8.97, -0.005, 5.5], [-7.474, -2.598, 5.5], [-5.977, -0.005, 5.5], [-4.48, -2.598, 5.5], [-2.983, -0.005, 5.5], [-7.474, 2.587, 5.5], [-17.086, -4.834, 15.854], [-15.129, -3.172, 15.819], [-19.17, -6.57, 15.846], [-14.606, -5.819, 15.854], [-12.684, -4.012, 15.862], [-16.709, -7.427, 15.765], [-19.635, -4.047, 15.856], [-17.706, -2.281, 15.855], [-21.699, -5.812, 15.844], [-17.653, -6.315, 18.161], [-15.65, -4.611, 18.159], [-13.659, -2.864, 18.1], [-15.175, -7.198, 18.174], [-13.157, -5.465, 18.185], [-11.169, -3.722, 18.19], [-20.166, -5.459, 18.158], [-18.154, -3.735, 18.197], [-16.175, -2.02, 18.116], [-17.157, -4.885, 20.488], [-15.161, -3.157, 20.488], [-19.153, -6.614, 20.488], [-14.662, -5.75, 20.488], [-12.667, -4.021, 20.488], [-16.658, -7.478, 20.488], [-19.652, -4.021, 20.488], [-17.656, -2.293, 20.488], [-21.647, -5.75, 20.488], [-17.656, -6.326, 22.858], [-15.66, -4.597, 22.858], [-13.665, -2.869, 22.858], [-15.161, -7.19, 22.858], [-13.166, -5.462, 22.858], [-11.17, -3.733, 22.858], [-20.151, -5.462, 22.858], [-18.155, -3.733, 22.858], [-16.159, -2.005, 22.858]]}, "work_of_adhesion_is_capped": "The calculated work to part is larger than the metal's own work of cohesion, so the work of adhesion is the latter. The work to part is the interface's, and a margin of under about 0.1 J/m² doesn't settle which would break first.", "run_times": ["search of a film's placings with PET-MAD (99 atoms): 65 s on 16 vCPUs (AMD EPYC).", "r²SCAN+rVV10 relaxation of a slab, 5 runs (36 to 99 atoms): 45 to 155 s each on 16 vCPUs (AMD EPYC, Intel Xeon)."]}